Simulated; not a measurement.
{"formula": "Cu2ZnGeTe4", "space_group": "I-4", "property": "point defect", "of": {"defect": "Zn on Cu's site", "site": ["Cu", "2a", 0, 0, 0]}, "method": {"name": "r²SCAN+rVV10 supercell at one k-point, searched from several starting structures in PBEsol, corrected for its size, and set against HSE06's band edges", "program": "VASP 6.6.1, with our DFT code for the band edges and the permittivity, and pydefect 0.10.1 for the correction", "known_error": "This sort of defect wasn't checked systematically, but donors' levels deeper than 0.1 eV were 0.4 eV from measured ones on average, and anion vacancies' 0.6 eV; formation energies were 0.5 eV off for Schottky and Frenkel pairs, nearly all in halides, and a like calculation of neutral oxygen vacancies was 0.8 eV off; those tests had no host whose gap r²SCAN closes."}, "notes": ["The remaining notes are on the crystal's structure and ground state.", "r²SCAN+rVV10 puts Cu's and Ag's filled d levels too high, so such a compound's gap is typically 0.6 to 1.1 eV too narrow, and can close."], "caution": "Some of these results are doubtful; see the notes after them.", "values": {"host_band_gap_eV": 0.55, "stable_charges": [1, 0], "further_charges_may_be_stable": true, "transition_levels": [{"charges": "+1/0", "above_valence_band_eV": null, "below_conduction_band_eV": null}], "formation_energy_with_fermi_level_at_valence_band_top_eV": {"+1": 0.14, "0": null}, "formation_energy_with_fermi_level_in_mid_gap_eV": 0.41, "growth_for_these_energies": {"favours_the_defect": "most", "chemical_potentials_from_elements_at_0_K_eV": {"Zn": -1.07, "Cu": -0.27}, "in_equilibrium_with": ["the phases into which the crystal would decompose, in its place", "solid GeTe from Alexandria", "solid ZnTe from the Materials Project"]}}, "structure": {"cell": {"a": 5.991, "c": 11.923}, "sites": [["Cu", "2a", 0, 0, 0], ["Cu", "2c", 0, 0.5, 0.25], ["Zn", "2b", 0, 0, 0.5], ["Ge", "2d", 0, 0.5, 0.75], ["Te", "8g", 0.239, 0.2491, 0.1236]], "relaxed_in": "r²SCAN+rVV10", "starting_structure": "a calculated one from the Materials Project"}, "ground_state": {"method": "r²SCAN+rVV10", "program": "our DFT code", "energy_above_hull_meV_per_atom": 11, "magnetic_order": "none"}, "notes_on_the_results": {"notes": ["Charges from +1 to −1 were calculated, in a supercell of 48 atoms whose images lie 11.2 Å apart. There, at one mean-value k-point, away from Γ, VASP relaxed nine defect structures with PBEsol, and then, with r²SCAN+rVV10, the best at each charge that the defect held. A relaxation stops, often at its first step in the second functional, once it is predicted to gain under 4 meV more in the first or 8 meV in the second, and that gain is counted. One that runs out of steps may have up to 50 meV left. The size correction (after Kumagai and Oba) uses a static permittivity of 14.5 to 14.8 by axis, from our DFT code's perturbation theory with r²SCAN. That functional gives this crystal a direct gap of only 0.22 eV, so the permittivity is a rough one, from a coarse k-mesh that avoids the points of high symmetry. Of two sites it is on the one that is lowest at a charge of +1, by 0.01 eV in PBEsol. Its other charges were started only there, and on another site its levels may differ.", "Aligned by the mean electrostatic potential, HSE06's valence-band top lies 0.38 eV below r²SCAN+rVV10's, and its conduction-band bottom 0.12 eV above r²SCAN+rVV10's, whose gap is 0.05 eV with the supercell's settings. Since its bands meet or nearly do, r²SCAN+rVV10's edges needn't be the same states as HSE06's, so whatever rests on them is rough. Spin–orbit coupling is left out, and may narrow that gap by up to a few tenths of an eV. Unless it is said below, a deep level stays put while those edges move, so its depth changes by that edge's shift.", "The level (+1/0) isn't settled: at a charge of 0, not every starting structure settled in the search for a distortion that traps its electron. It isn't known whether the defect can turn negative.", "At a charge of +1, it has 4 Te at 2.63 Å, where Cu had 4 Te at 2.54 Å.", "These energies put the crystal 11 meV per atom above its competing phases of other formulas, which is within the functional's error, so it is taken as level with them, which narrows the chemical potentials' range or fixes them.", "These further numbers aren't settled. With a calculated band mass of 0.22 free-electron masses, a hydrogen-like model would bind the electron at a charge of 0 by roughly 0.014 eV.", "These numbers aren't settled, and are only for information. With the Fermi level at the valence-band top, the formation energy came out at 0.67 eV or less at a charge of 0. A bound isn't a run's energy, but that of the next charge with a weakly bound carrier added.", "With so narrow a gap in r²SCAN the bands are far from parabolic, so the band mass is rough, and so is a shallow level's depth. Only the nearest neighbours are listed, so longer bonds may be left out."]}, "run_times": {"this_property": ["Our DFT code, r²SCAN single point, 2 runs (8 atoms): 10 s (4×4×4 k-mesh) and 24 s (432 k-points) on 4 vCPUs (AMD EPYC).", "Our DFT code, r²SCAN single point with band energies (8 atoms, 200 k-points, bands at 162 k-points): 18 s on 16 vCPUs (AMD EPYC).", "Our DFT code, r²SCAN single point with band energies, 3 runs (8 atoms): from 11 s (5×5×5 k-mesh, bands at 4 k-points) to 15 s (200 k-points, bands at 3 k-points) on 4 vCPUs (AMD EPYC), summing to 41 s.", "Our DFT code, HSE06 single point with band energies, 2 runs (8 atoms, 75 k-points, bands at 3 k-points): 68 to 72 s each on 16 vCPUs (AMD EPYC).", "Our DFT code, HSE06 single point (8 atoms, 75 k-points): 43 s on 16 vCPUs (AMD EPYC).", "Our DFT code, r²SCAN DFPT permittivity and Born charges with their ground state (8 atoms, 4×4×4 k-mesh): 3.2 min on 16 vCPUs (AMD EPYC).", "Our DFT code, r²SCAN DFPT Γ-point phonons with their ground state (8 atoms, 4×4×4 k-mesh): 11 min on 16 vCPUs (AMD EPYC).", "pydefect, finite-size charge corrections, 8 runs: 2 to 3 s each on 4 vCPUs (AMD EPYC), summing to 17 s.", "Its runs, timed or not, include those on the perfect crystal, and any on an element, but not those behind its hull of competing phases."]}}